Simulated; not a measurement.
{"formula": "Tb3Cu3Sb4", "space_group": "I-43d", "property": "surface energy and band edges", "of": {"face": "(1 0 0)", "terminations": ["TbCu, with 2 Sb at 0.44 Å beneath it as cut", "2 Sb, with Tb2Cu2 at 0.75 Å beneath it as cut"]}, "method": {"name": "r²SCAN on a slab", "program": "our DFT code"}, "notes": ["The cut breaks 17.5 Tb–Sb (3.26 to 3.36 Å) and 6.6 Cu–Sb (2.65 Å) bonds per nm², besides 8.7 Tb–Cu (2.93 Å) contacts, for the two new faces together.", "The slab's two sides differ, so its energy and stress are their means, and any pair of numbers is in the order of the terminations.", "The slab is bare and stoichiometric. A learned potential (PET-OMat) chose its cut.", "The values leave out spin–orbit coupling.", "The remaining notes are on the crystal's structure and ground state.", "Tb is calculated as trivalent, with its 4f electrons held in the core, so their moment and levels are left out. Its PAW file is pslibrary's, regenerated with an added f projector that was set by agreement with VASP.", "With spin–orbit coupling a gap in r²SCAN is usually too narrow, so it needn't be nearer the real one than the gap without.", "The ground state's values with spin–orbit coupling are our DFT code's without it, plus the changes that VASP finds in r²SCAN, since our DFT code can't add it with our PAW files that hold 4f electrons in the core."], "caution": "Some of these results are doubtful; see the notes after them.", "values": {"mean_surface_energy_J_per_m2": null, "ionisation_energy_eV": null, "electron_affinity_eV": null}, "structure": {"cell": {"a": 9.564}, "sites": [["Tb", "12a", 0.375, 0, 0.25], ["Cu", "12b", 0.875, 0, 0.25], ["Sb", "16c", 0.0787, 0.0787, 0.0787]], "relaxed_in": "r²SCAN", "starting_structure": "a calculated one from the Materials Project", "slab": {"atoms": 100, "thickness_A": 23.9, "surface_cell": {"a": 9.56, "b": 9.56, "gamma": 90.0}}}, "ground_state": {"method": "r²SCAN", "program": "our DFT code", "energy_above_hull_meV_per_atom": 0, "magnetic_order_without_4f_moments": "none"}, "notes_on_the_results": {"notes": ["As cut, the slab has an electric field inside, from a polar cut or from charge that passes between its sides, and it wasn't relaxed. Another termination of this face needn't have one. Such a field tilts a slab's levels, and makes its energy depend on its thickness. So its figures are unreliable, and none is given as a value.", "The remaining notes are on the crystal's structure and ground state.", "The ground state's band edges weren't searched for again with spin–orbit coupling, so its gap with that may be too wide.", "Without spin–orbit coupling, a narrow gap in r²SCAN of a compound of Sb, Te, Hg or Tl can be too wide as well as too narrow."], "on_the_method": {"known_error": "None applies, since it gives no value."}}, "run_times": {"this_property": ["The learned potential PET-OMat, first guess at the structure, which DFT may not use (20 atoms): 7 s on 4 vCPUs (Intel Xeon).", "The learned potential PET-OMat, screening and relaxations of candidate slabs, 3 runs (at most 128 atoms): from 71 s (1 face) to 2.9 min (7 faces) on 16 vCPUs (Intel Xeon), summing to 5.4 min.", "Our DFT code, r²SCAN single point, 28 runs: from 30 s (60 atoms, 9 k-points, cell with vacuum) to 20 min (100 atoms, 28 k-points, cell with vacuum) on 16 vCPUs, summing to 2.5 h.", "Our DFT code, r²SCAN single point, 4 runs: from 38 s (40 atoms, 4 k-points, cell with vacuum) to 1.9 min (20 atoms, 108 k-points) on 4 vCPUs (AMD EPYC), summing to 5.4 min.", "Our DFT code, r²SCAN relaxation in a fixed cell, 13 runs (cell with vacuum): from 28 s (40 atoms, 9 k-points, 5 steps) to 12 min (100 atoms, 15 k-points, 7 steps) on 16 vCPUs, summing to 50 min.", "Our DFT code, HSE06 single point with band energies (20 atoms, 32 k-points, bands at 1 k-point): 3.0 min on 16 vCPUs (AMD EPYC).", "Our DFT code, r²SCAN single point with band energies, 2 runs (20 atoms, bands at 1 k-point): 20 s (32 k-points) and 28 s (4×4×4 k-mesh) on 4 vCPUs (AMD EPYC).", "Our DFT code, r²SCAN single point with band energies, 4 runs (cell with vacuum): from 3.3 min (60 atoms, 16 k-points, bands at 20 k-points) to 19 min (100 atoms, 36 k-points, bands at 12 k-points) on 16 vCPUs, summing to 37 min.", "Our DFT code, HSE06 single point, 3 runs (cell with vacuum): from 99 min (60 atoms, 6 k-points) to 4.3 h (60 atoms, 9 k-points) on 32 vCPUs (Intel Xeon), summing to 8.5 h.", "Our DFT code, HSE06 single point (40 atoms, 4 k-points, cell with vacuum): 42 min on 16 vCPUs (AMD EPYC).", "Our DFT code, HSE06 single point, unfinished (60 atoms, 9 k-points, cell with vacuum): 5.0 h on 32 vCPUs (Intel Xeon).", "Together these used 510 vCPU-hours.", "These runs were for 8 cuts of its faces together."]}}